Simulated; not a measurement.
{"material": "amorphous Si₆₉Mg₂₁Al₁₀ oxide", "family": "silicate glasses and oxynitrides", "design": {"base": "Si", "second": "Al", "second_percent": 10, "third": "Mg", "third_percent": 21, "fourth": null, "fourth_percent": 0, "nitrogen": 0}, "nominal_atomic_percent": {"Al": 3.65, "Mg": 7.66, "O": 63.5, "Si": 25.18}, "method": "One cell of this glass, which learned potentials quenched from the melt and DFT then relaxed. One cell's values scatter about the glass's. Springs kept the hot anions from pairing. So fast a quench leaves more disorder than a real glass has, and the composition may really crystallise or unmix. VASP then calculated the cells in r²SCAN+rVV10 at one k-point, without spin. A cell counts as relaxed if no force is over 0.15 eV/Å. A learned potential proposes how the ions follow a strain or a field, and directions in which it slides are pinned. That can leave one cell's modulus a fifth too high. The moduli are Voigt's averages, an upper bound. Neighbours are counted within 1.32 times the cation's usual distance to its three nearest anions, and their means are over the cations. The mean bond length averages each kind of bond's median. The formation energy is from the elements' crystals and molecules, whose runs had their own cutoff and k-meshes, with no correction. The electrons' responses are plain r²SCAN's. The spectrum is of independent electrons on a finer mesh, with the empty bands raised by HSE06's shift. Tauc's line is fitted where α is 30,000 to 200,000 per cm, and no gap is given where it ends well below the cells' lowest transitions. The index is at 633 nm, from ε∞ in a finite field, with that spectrum's dispersion.", "check_against_measurements": {"summary": "Against measurements on dense films and bulk glasses of oxides and oxynitrides, this method's mean error, and its root-mean-square error in a change, were: density 1% low and 5% (45 cases); Young's modulus 18% low and 21% (29 cases); index 1% high and 3% (34 cases); dielectric constant κ 3% low and 37% (76 cases); Tauc gap 13% low and 23% (31 cases, and 1 with no value). Over amorphous materials of all sorts, they were 1% high and 2% for 50 bond lengths, and 1% high and 13% for 53 coordination numbers. No formation energy or thermal conductivity was compared.", "properties": {"density": {"bar": "met", "least_change_taken_as_resolved": "12%"}, "Young's modulus": {"bar": "missed, with an error in a change of 21% (23% among films), against a bar of 11% and 64% for predicting no change", "least_change_taken_as_resolved": "26%"}, "refractive index": {"bar": "missed, with an error in a change of 4.1% among films, against a bar of 3.5% and 19% for predicting no change", "least_change_taken_as_resolved": "7%"}, "dielectric constant κ": {"bar": "missed, with an error in a change of 37% (45% among films), against a bar of 15% and 90% for predicting no change", "least_change_taken_as_resolved": "57%"}, "Tauc gap": {"bar": "missed, with an error in a change of 23%, against a bar of 9% and 39% for predicting no change", "least_change_taken_as_resolved": "26%"}, "mean bond length": {"bar": "missed, with an error in a change of 2.7% among films, against a bar of 2% and 22% for predicting no change", "least_change_taken_as_resolved": "4%"}, "mean coordination number": {"bar": "missed, with an error in a change of 13% (15% among films), against a bar of 10% and 69% for predicting no change", "least_change_taken_as_resolved": "17%"}}}, "atoms_in_the_cell": {"Al": 4, "Mg": 7, "O": 63, "Si": 25}, "density_g_per_cm3": 2.488, "youngs_modulus_gpa": 68.149, "mean_coordination": 4.194, "mean_bond_length_angstrom": 1.737, "formation_energy_ev_per_atom": -2.984, "static_dielectric_constant": 5.423, "refractive_index": 1.524, "tauc_gap_ev": 6.477, "bulk_modulus_gpa": 40.324, "shear_modulus_gpa": 27.968, "electronic_dielectric_constant": 2.295, "hse06_gap_between_levels_at_gamma_ev": 5.882, "failures": [], "structure_from_the_learned_potential": {"cubic_cell_side_angstrom": 10.994, "positions_angstrom": {"Al": [[3.516, 1.862, 9.021], [10.843, 0.207, 2.334], [8.453, 3.463, 9.965], [5.707, 3.91, 10.457]], "Mg": [[4.666, 8.638, 7.633], [3.183, 10.676, 6.412], [10.341, 0.767, 10.202], [2.179, 4.869, 8.019], [2.499, 1.15, 3.918], [3.772, 2.971, 5.869], [4.216, 6.699, 9.982]], "O": [[6.529, 4.731, 7.071], [9.448, 0.974, 5.434], [10.337, 3.297, 4.84], [7.611, 1.343, 7.418], [6.287, 0.45, 9.589], [5.22, 10.88, 0.972], [0.482, 1.265, 3.612], [5.403, 10.224, 3.494], [4.852, 2.279, 10.688], [0.571, 6.309, 0.9], [5.09, 5.262, 0.513], [4.934, 6.797, 8.001], [1.534, 9.099, 9.353], [4.82, 4.601, 9.122], [0.372, 3.959, 7.197], [7.654, 8.215, 10.395], [10.951, 1.622, 8.604], [9.316, 2.331, 10.972], [3.225, 0.109, 8.608], [5.06, 8.377, 1.625], [2.436, 2.731, 7.812], [8.548, 3.283, 2.301], [0.308, 5.67, 5.265], [3.827, 4.744, 6.724], [2.767, 1.772, 1.937], [2.285, 4.431, 1.515], [8.918, 4.261, 8.552], [7.821, 6.588, 8.217], [2.793, 8.919, 7.088], [0.963, 7.134, 7.342], [8.98, 5.072, 6.205], [6.896, 2.906, 9.354], [7.496, 4.407, 0.172], [9.638, 8.262, 1.107], [4.228, 1.11, 5.127], [6.906, 0.558, 5.065], [2.782, 8.457, 2.924], [2.685, 3.154, 4.069], [9.485, 8.507, 8.553], [9.211, 0.744, 2.245], [2.274, 5.489, 9.894], [9.793, 7.803, 5.986], [8.453, 9.974, 6.642], [4.948, 1.997, 7.852], [0.579, 0.779, 0.822], [2.773, 10.625, 0.152], [9.586, 6.451, 10.21], [2.322, 2.104, 10.314], [4.327, 6.246, 2.909], [5.095, 9.947, 6.208], [9.061, 10.478, 10.765], [2.314, 10.376, 4.638], [7.372, 9.536, 1.686], [3.055, 6.95, 0.761], [7.027, 1.663, 0.984], [0.458, 9.683, 2.845], [4.134, 8.762, 9.605], [6.754, 5.222, 2.587], [9.192, 5.76, 1.745], [4.634, 3.655, 2.474], [0.933, 1.604, 6.101], [1.146, 8.026, 4.799], [0.207, 9.65, 7.121]], "Si": [[10.027, 6.738, 0.763], [2.977, 9.873, 9.709], [6.403, 1.632, 8.447], [2.148, 1.097, 0.527], [1.998, 5.691, 0.474], [9.683, 9.033, 7.051], [1.39, 8.696, 7.784], [3.771, 7.551, 2.11], [0.844, 2.368, 7.564], [5.409, 10.93, 4.97], [3.029, 3.353, 2.503], [8.096, 0.475, 6.134], [8.563, 1.916, 1.415], [10.757, 1.749, 4.949], [8.048, 5.128, 7.524], [5.208, 5.132, 2.13], [1.637, 9.188, 3.803], [10.444, 4.478, 5.903], [8.604, 7.422, 9.349], [0.291, 7.174, 5.804], [5.068, 5.236, 7.643], [8.011, 4.692, 1.735], [8.44, 9.222, 0.485], [5.804, 9.765, 1.99], [5.863, 1.031, 0.073]]}}, "structure_relaxed_by_dft": {"cubic_cell_side_angstrom": 10.989, "positions_angstrom": {"Al": [[3.518, 1.871, 9.024], [10.838, 0.204, 2.33], [8.449, 3.463, 9.959], [5.701, 3.907, 10.449]], "Mg": [[4.67, 8.643, 7.628], [3.183, 10.68, 6.419], [10.34, 0.771, 10.197], [2.17, 4.884, 8.007], [2.503, 1.155, 3.926], [3.758, 2.974, 5.878], [4.221, 6.701, 9.975]], "O": [[6.517, 4.728, 7.053], [9.455, 0.964, 5.432], [10.332, 3.291, 4.838], [7.607, 1.356, 7.401], [6.284, 0.451, 9.571], [5.215, 10.865, 0.962], [0.489, 1.261, 3.605], [5.39, 10.223, 3.49], [4.841, 2.273, 10.674], [0.575, 6.304, 0.898], [5.091, 5.256, 0.513], [4.924, 6.8, 7.991], [1.532, 9.103, 9.357], [4.827, 4.604, 9.115], [0.369, 3.957, 7.187], [7.651, 8.211, 10.396], [10.941, 1.619, 8.592], [9.307, 2.326, 10.967], [3.229, 0.116, 8.621], [5.07, 8.361, 1.631], [2.438, 2.733, 7.812], [8.534, 3.273, 2.309], [0.311, 5.668, 5.255], [3.808, 4.744, 6.726], [2.765, 1.769, 1.938], [2.288, 4.428, 1.507], [8.911, 4.243, 8.535], [7.811, 6.572, 8.223], [2.797, 8.925, 7.093], [0.966, 7.132, 7.343], [8.972, 5.077, 6.193], [6.89, 2.907, 9.351], [7.491, 4.399, 0.177], [9.635, 8.257, 1.11], [4.225, 1.121, 5.124], [6.91, 0.554, 5.052], [2.795, 8.458, 2.928], [2.68, 3.156, 4.071], [9.487, 8.491, 8.555], [9.206, 0.738, 2.254], [2.285, 5.493, 9.883], [9.792, 7.801, 5.987], [8.448, 9.974, 6.654], [4.939, 2.003, 7.843], [0.574, 0.784, 0.821], [2.77, 10.622, 0.167], [9.575, 6.434, 10.212], [2.316, 2.11, 10.309], [4.318, 6.234, 2.912], [5.093, 9.961, 6.213], [9.059, 10.479, 10.767], [2.316, 10.377, 4.646], [7.373, 9.537, 1.694], [3.059, 6.947, 0.762], [7.019, 1.654, 0.978], [0.471, 9.682, 2.84], [4.134, 8.757, 9.611], [6.748, 5.22, 2.593], [9.194, 5.751, 1.752], [4.632, 3.64, 2.467], [0.949, 1.611, 6.091], [1.154, 8.021, 4.798], [0.207, 9.652, 7.121]], "Si": [[10.026, 6.731, 0.768], [2.977, 9.87, 9.718], [6.398, 1.639, 8.432], [2.142, 1.102, 0.53], [2.001, 5.689, 0.468], [9.678, 9.029, 7.054], [1.389, 8.696, 7.786], [3.774, 7.545, 2.112], [0.848, 2.369, 7.56], [5.406, 10.934, 4.963], [3.024, 3.351, 2.502], [8.097, 0.475, 6.126], [8.556, 1.907, 1.416], [10.761, 1.745, 4.942], [8.036, 5.12, 7.513], [5.204, 5.122, 2.131], [1.646, 9.185, 3.806], [10.435, 4.479, 5.893], [8.598, 7.412, 9.349], [0.294, 7.17, 5.8], [5.06, 5.238, 7.632], [8.007, 4.687, 1.742], [8.437, 9.22, 0.491], [5.802, 9.759, 1.99], [5.857, 1.024, 0.064]]}}, "run_times": ["melt and quench on the learned potential PET-MAD-S 1.6 (with VASP's single points, to correct its pressure), 6 runs (99 to 101 atoms): 4,930 to 8,057 s each on 4 vCPUs (AMD EPYC).", "r²SCAN+rVV10 relaxation in VASP, 6 runs (99 to 101 atoms): 221 to 764 s each on 16 vCPUs (AMD EPYC, Intel Xeon).", "r²SCAN response to a field in VASP, 4 runs (99 to 101 atoms): 721 to 1,322 s each on 16 vCPUs (AMD EPYC, Intel Xeon).", "r²SCAN response to a field in VASP (again, by damped steps, as the Born charges had missed their sum rule), 3 runs (99 to 101 atoms): 944 to 1,540 s each on 16 vCPUs (AMD EPYC, Intel Xeon).", "r²SCAN+rVV10 force constants in VASP, 4 runs (99 to 101 atoms): 443 to 1,266 s each on 16 vCPUs (AMD EPYC, Intel Xeon).", "r²SCAN+rVV10 elastic constants in VASP, 6 runs (99 to 101 atoms): 645 to 1,116 s each on 16 vCPUs (AMD EPYC, Intel Xeon).", "HSE06 levels in VASP, 4 runs (99 to 101 atoms): 113 to 170 s each on 16 vCPUs (AMD EPYC).", "r²SCAN optical spectrum in VASP, 4 runs (99 to 101 atoms): 531 to 1,001 s each on 16 vCPUs (AMD EPYC)."]}